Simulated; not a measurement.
{"formula": "MgRuCuGa", "space_group": "Pmmm", "property": "plasma frequency and Fermi velocity", "method": {"name": "r²SCAN", "program": "The DFT code and BoltzTraP2 26.3.1", "known_error": "In our tests on 28 metals, its plasma frequencies missed the measured ones by 13% in the median and were mostly too high, most of all in the magnets Fe and FeSn, at 1.7 and 2.6 times the measured."}, "notes": ["BoltzTraP2 interpolated the bands from 576 irreducible k-points. The sums over the Fermi surface are at 300 K, without spin–orbit coupling. The plasma frequency is Drude's, unscreened. All electrons are taken to have one mean free path λ, which isn't calculated. Correlations that make electrons heavier are left out."], "values": {"plasma_frequency_eV": 5.22, "rms_fermi_velocity_1e5_m_per_s": 6.59, "resistivity_times_mean_free_path_1e-16_ohm_m2": 12.8, "lowest_plasma_frequency_eV": 4.6, "highest_plasma_frequency_eV": 5.63, "resistivity_times_mean_free_path_along_best_axis_1e-16_ohm_m2": 10.7, "resistivity_times_mean_free_path_along_worst_axis_1e-16_ohm_m2": 16.5}, "structure": {"cell": {"a": 3.21, "b": 4.085, "c": 4.209}, "sites": [["Mg", "1a", 0, 0, 0], ["Ru", "1d", 0.5, 0, 0.5], ["Cu", "1f", 0.5, 0.5, 0], ["Ga", "1g", 0, 0.5, 0.5]], "relaxed_in": "r²SCAN", "starting_structure": "a calculated one from the Alexandria database"}, "ground_state": {"method": "r²SCAN", "program": "dft", "energy_above_hull_meV_per_atom": 37, "magnetic_order": "none"}, "notes_on_the_results": {"notes": ["The plasma frequency is 5.63 eV along c, 5.37 along b and 4.60 along a, with a root mean square of 5.22. On their own k-mesh, these sums have 0.33 states per eV and atom at the Fermi level.", "The resistivity times λ is 10.7 × 10⁻¹⁶ Ω m² along c, 12.5 along b and 16.5 along a, with a harmonic mean of 12.8."]}, "run_times": {"this_property": ["r²SCAN single point with band energies, 3 runs (4 atoms, 756 k-points): from 13 s (bands at 230 k-points) to 17 s (bands at 576 k-points) on 4 vCPUs (AMD EPYC), summing to 44 s.", "BoltzTraP2, band interpolation and Boltzmann transport, 2 runs (4 atoms, 4 bands): 8 s (230 irreducible k-points) and 9 s (576 irreducible k-points) on 4 vCPUs (AMD EPYC).", "Together these used 4.1 vCPU-minutes."]}}